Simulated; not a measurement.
{"formula": "FeTiWO6", "space_group": "P4_2nm", "property": "orbital make-up of the electronic states", "method": {"name": "r²SCAN+U (U = 2.5 eV on Fe, 1.4 eV on Ti and 3 eV on W), with Löwdin's projections of the states", "program": "our DFT code", "known_error": "In our tests on eleven compounds of Cr to Ni, VASP's U, which acts on other orbitals than our DFT code's, gave the d states 1 to 9 points more of the valence edge, in one made the lowest empty state another band's, and moved the d states' centre up by up to 0.4 eV and the anion's p down by up to 0.6 in the five where those were compared, while another choice of orbitals often changes a share by 10 to 60% of itself."}, "notes": ["Our DFT code projects the states on free atoms' orbitals, made orthogonal by Löwdin's method, and our own script averages over energy, so counts and shares are approximate.", "A shell's centre is the mean energy of the middle 80% of its filled states, over all its element's atoms, and its marks are the means around their 10% and 90% points. Its count includes its share of the bonds, so a formally empty shell has one too.", "What a shell has below the lowest energy that is counted, as in the 2s bands of N, O and F, is left out, so its count can be short.", "Energies are from the valence-band top, and states are counted down to −12 eV. A shell may have gaps between its marks, so its centre is a mean and needn't be a level. Weight in a distant band can pull a mark far out, and the centre too.", "The U lowers the filled states of the shell that it acts on and raises the empty ones, so these figures depend on its size.", "The shares of the highest filled and the lowest empty state are means over any states that are degenerate with them. Those within 0.3 eV can differ, since a flatter band nearby can outweigh that state.", "The rest of the states lies in shells that aren't named, such as most elements' outer s, or in no orbital, as between the atoms. Most metals' empty p shells aren't projected on, so their neighbours' counts and shares take in part of that weight.", "These states are calculated without spin–orbit coupling, which would split W 5d.", "The remaining notes are on the crystal's structure and ground state.", "In our tests on oxides, the gap in r²SCAN with a U missed measured ones by 0.5 eV on average, and was about as often too wide as too narrow.", "r²SCAN+U can choose the wrong magnetic order, or give one to a crystal that really has none."], "caution": "The crystal's structure or ground state is in some doubt; see the notes after the results.", "values": {"filled_shells": {"Fe 3d": {"electrons_per_atom": 6.1, "centre_eV": -3.4, "lower_mark_eV": -6.1, "upper_mark_eV": -0.3}, "Ti 3d": {"electrons_per_atom": 1.8, "centre_eV": -4.75, "lower_mark_eV": -6.9, "upper_mark_eV": -2.3}, "W 5d": {"electrons_per_atom": 2.9, "centre_eV": -5.86, "lower_mark_eV": -7.1, "upper_mark_eV": -3.3}, "O 2p": {"electrons_per_atom": 4.9, "centre_eV": -4.08, "lower_mark_eV": -6.7, "upper_mark_eV": -1.9}}, "shares_within_0.3_eV_of_the_valence_band_top_percent": {"Fe 3d": 86, "O 2p": 8, "Ti 3d": 3, "W 5d": 2, "the rest": 1}, "shares_within_0.3_eV_of_the_conduction_band_bottom_percent": {"Ti 3d": 49, "W 5d": 38, "O 2p": 10, "Fe 3d": 2, "the rest": 1}, "shares_of_the_highest_filled_state_percent": {"Fe 3d": 86, "O 2p": 9, "Ti 3d": 3, "W 5d": 2, "the rest": 1}, "shares_of_the_lowest_empty_state_percent": {"Ti 3d": 51, "W 5d": 40, "O 2p": 6, "Fe 3d": 2, "the rest": 1}}, "structure": {"cell": {"a": 4.691, "c": 8.964}, "sites": [["Fe", "2a", 0, 0, 0], ["Ti", "2a", 0, 0, 0.3294], ["W", "2a", 0, 0, 0.6687], ["O", "4c", 0.1867, 0.1867, 0.5022], ["O", "4c", 0.2066, 0.2066, 0.8152], ["O", "4c", 0.2109, 0.2109, 0.1779]], "relaxed_in": "r²SCAN+U (U = 2.5 eV on Fe, 1.4 eV on Ti and 3 eV on W)", "starting_structure": "a calculated one from the Alexandria database"}, "ground_state": {"method": "r²SCAN+U", "program": "our DFT code", "energy_above_hull_meV_per_atom": 33, "magnetic_order": "antiferromagnetic"}, "notes_on_the_results": {"notes": ["The remaining notes are on the crystal's structure and ground state.", "The electrons with a U may settle in several states, and this is the lowest that a search found in this cell."]}, "run_times": {"this_property": ["Our DFT code, r²SCAN+U single point with density of states (36 atoms, 54 k-points, 504-point k-mesh for the density of states, spin-polarised): 8.6 min on 16 vCPUs (AMD EPYC)."]}}